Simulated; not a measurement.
{"formula": "Ba2Zn4SnSi3", "space_group": "P4mm", "property": "Bader charges", "method": {"name": "r²SCAN, with Bader's analysis of the density", "program": "our DFT code", "known_error": "In our tests on over 100 crystals, our DFT code's and VASP's mean charges of an element differed by 0.01 e in the median, and by about 0.3 e at most, in perchlorates, where our DFT code's match a calculation with all the electrons."}, "notes": ["Sites are numbered by element in the order of the structure's list, and are given only where an element's atoms differ by 0.05 e or more.", "A Bader charge is not an oxidation state: in a salt it's usually smaller, and in an alloy it also counts how the atoms share the space.", "Our own script averages the atoms' charges, and gives any maximum of the density on a bond between two like atoms of a non-metal or metalloid to those atoms.", "Electrons between the atoms, as in an electride, count as an atom's unless the density has a maximum there.", "The values leave out spin–orbit coupling."], "values": {"mean_charges_e": {"Ba": 1.23, "Zn": 0.06, "Sn": -0.57, "Si": -0.71}, "charges_of_unlike_sites_e": {"Si1": -0.76, "Si2": -0.71, "Si3": -0.65}, "mean_basin_volumes_Å3": {"Ba": 25.3, "Zn": 17.2, "Sn": 28.5, "Si": 23.3}}, "structure": {"cell": {"a": 4.566, "c": 10.443}, "sites": [["Ba", "1a", 0, 0, 0], ["Ba", "1b", 0.5, 0.5, 0.4826], ["Zn", "2c", 0.5, 0, 0.2381], ["Zn", "2c", 0.5, 0, 0.7591], ["Sn", "1a", 0, 0, 0.6155], ["Si", "1a", 0, 0, 0.3572], ["Si", "1b", 0.5, 0.5, 0.1138], ["Si", "1b", 0.5, 0.5, 0.8813]], "relaxed_in": "r²SCAN", "starting_structure": "a calculated one, made by putting other elements into a structure from the Materials Project or the Crystallography Open Database and relaxing it with the learned potential PET-OMat"}, "ground_state": {"method": "r²SCAN", "program": "our DFT code", "energy_above_hull_meV_per_atom": 22, "magnetic_order": "none"}, "run_times": {"this_property": ["Our DFT code, r²SCAN single point with Bader charges (10 atoms, 384 k-points): 33 s on 4 vCPUs (AMD EPYC)."]}}